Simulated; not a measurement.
{"formula": "Y2Mo4Cu3C3", "space_group": "C2/c", "property": "plasma frequency and Fermi velocity", "method": {"name": "r²SCAN", "program": "The DFT code and BoltzTraP2 26.3.1", "known_error": "In our tests on 28 metals, its plasma frequencies missed the measured ones by 13% in the median and were mostly too high, most of all in the magnets Fe and FeSn, at 1.7 and 2.6 times the measured."}, "notes": ["BoltzTraP2 interpolated the bands from 1357 irreducible k-points. The sums over the Fermi surface are at 300 K, without spin–orbit coupling. The plasma frequency is Drude's, unscreened. All electrons are taken to have one mean free path λ, which isn't calculated. Correlations that make electrons heavier are left out."], "values": {"plasma_frequency_eV": 2.27, "rms_fermi_velocity_1e5_m_per_s": 2.38, "resistivity_times_mean_free_path_1e-16_ohm_m2": 24.4, "lowest_plasma_frequency_eV": 1.85, "highest_plasma_frequency_eV": 2.49, "resistivity_times_mean_free_path_along_best_axis_1e-16_ohm_m2": 20.4, "resistivity_times_mean_free_path_along_worst_axis_1e-16_ohm_m2": 36.3}, "structure": {"cell": {"a": 9.399, "b": 5.435, "c": 13.703, "beta": 104.09}, "sites": [["Y", "8f", 0.0368, 0.0816, 0.876], ["Mo", "8f", 0.1114, 0.4023, 0.0801], ["Mo", "8f", 0.2291, 0.4225, 0.4198], ["Cu", "4e", 0, 0.4168, 0.25], ["Cu", "8f", 0.2484, 0.1602, 0.2529], ["C", "4c", 0.25, 0.25, 0], ["C", "8f", 0.087, 0.2615, 0.4996]], "relaxed_in": "r²SCAN", "starting_structure": "a calculated one from the Open Quantum Materials Database"}, "ground_state": {"method": "r²SCAN", "program": "dft", "energy_above_hull_meV_per_atom": 72, "magnetic_order": "none"}, "notes_on_the_results": {"notes": ["The plasma frequency is 2.49 eV at 11° from a, 2.41 along b and 1.85 at 11° from the normal to the ab plane, with a root mean square of 2.27. On their own k-mesh, these sums have 0.49 states per eV and atom at the Fermi level.", "The resistivity times λ is 20.4 × 10⁻¹⁶ Ω m² at 7° from a, 21.7 along b and 36.3 at 7° from the normal to the ab plane, with a harmonic mean of 24.4."]}, "run_times": {"this_property": ["r²SCAN single point with band energies, 9 runs (24 atoms, 144 k-points): from 28 s (bands at 70 k-points) to 2.3 min (bands at 320 k-points) on 16 vCPUs (Intel Xeon), summing to 14 min.", "BoltzTraP2, band interpolation and Boltzmann transport, 4 runs (24 atoms): from 3 s (13 bands, 70 irreducible k-points) to 10 s (14 bands, 1,357 irreducible k-points) on 4 vCPUs, summing to 19 s.", "Together these used 3.8 vCPU-hours."]}}